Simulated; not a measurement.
{"material": "amorphous SiO₂/largely crystalline HfO₂ with an oxide layer of 75% Ra and 25% Ta", "family": "dipole layers between amorphous silica and largely crystalline hafnia", "design": {"dopant": "Ra", "codopant": "Ta", "share": 25}, "added_cations_1e14_per_cm2": {"Ra": 5.44, "Ta": 1.81}, "method": "Learned potentials made this structure. NEP89 quenched the two films, and PET-MAD relaxed them, and then, with every mass set to 25 u, melted the middle of the stack at 5000 K, held it at 3200 K for 4.5 ps, cooled it to 1400 K in 9 ps and then to 100 K, and relaxed it. r²SCAN at 500 eV (PAW, Γ point, dipole correction) then relaxed it for up to 12 steps, towards 0.12 eV/Å. Atoms tagged 0 stayed where the potentials put them, and those tagged 2 moved as one body. The undoped stacks' and crystalline oxides' values were calculated beforehand in the DFT code, with the same PAW files. A threshold shift is the vacuum step of a blank, which is the same stack with a layer of HfO₂, less this stack's.", "check_against_measurements": "This method missed its check: for six elements, differences between mean shifts were 0.32 V off, where 0.25 was allowed and predicting no change gives 0.44. That supports a large change's direction, and not its size. The other quantities are unchecked. No measured shift was compared for Ra.", "limits": "There is no silicon channel, gate metal or fixed charge, and the layer was put at the interface by hand. The potentials have no explicit long-range electrostatics. PET-MAD's energies favour large dipoles more than r²SCAN's do, so it probably exaggerates differences between layers. The slab's free faces can set its gap. The melt's height is fixed by an assumed volume for each oxide, which the added thickness mostly repeats.", "note": "This is one small glass. Its step scatters from glass to glass by 0.6 to 1.2 V, depending on the layer, so only the mean of many is a prediction. A state's shares are as the DFT code divides it among the atoms, and another division would give other shares.", "zero_of_the_shifts": "The blank only adds HfO₂ to HfO₂, which should shift nothing, yet its vacuum step lies 0.26 ± 0.05 V from that of the stack with no layer, for an unknown cause. So the zero of these shifts is unsure by about that much, and those from the blank were mostly more negative than the measured ones.", "threshold_shift_of_all_cells_V": {"mean": -0.951, "standard_error": 0.089, "cells": 128, "mean_from_the_stack_with_no_layer": -0.686}, "r2SCAN": {"vacuum_step_hafnia_less_silica_eV": -0.303, "slab_gap_eV": 3.504, "highest_filled_state_shares": {"O": 0.89, "Si": 0.0, "Hf": 0.01, "Ra": 0.1, "Ta": 0.0}, "lowest_empty_state_shares": {"O": 0.61, "Si": 0.04, "Hf": 0.1, "Ra": 0.16, "Ta": 0.1}, "threshold_shift_V": -1.372, "largest_force_left_eV_per_angstrom": 0.094, "dopants": {"Ra": {"effective_coordination_number": 5.59, "oxygen_bond_angstrom": 2.802, "share_of_its_oxygens_on_Si": 0.19, "share_of_its_oxygens_on_Hf": 0.69}, "Ta": {"effective_coordination_number": 4.23, "oxygen_bond_angstrom": 1.888, "share_of_its_oxygens_on_Si": 0.44, "share_of_its_oxygens_on_Hf": 0.22}}, "Si_O_Si_bridges": 45, "oxygens_on_one_Si": 6, "O_O_bonds": 0}, "structure_from_the_learned_potentials": {"cell_angstrom": [10.5, 10.5, 30.0], "elements": "O O O Si O O O Si Si Si O O O O Si O O O O O O O O O O Si Si O O O Si Si O Si O O Si O O O Si Si Si O Si O O Si O O O O O O O O Si O Si O O Si Si O Si O Si Si O Si O O O Hf O O Hf O O Hf O O O Hf O O Hf Hf Hf O O Hf Hf O O O Hf Hf O O O O O O O Hf O Hf Hf Hf O O O O O O O Hf O O Hf O O Hf O Hf O O O Hf Hf O Hf O O O O O O O O Hf Hf O O Ra Ta O O Ra O O Ra Ta O Ra Ra O O O O Ra O", "tags": "1001110110101101100000101001101011100010000010100111001000101100001101112212211111121222211122112122221221111212122211112211211111112121122221211111111111111111111", "positions_angstrom": [[6.737, 1.208, 11.914], [8.244, 7.063, 5.111], [1.873, 1.411, 6.93], [5.545, 4.314, 11.697], [1.629, 3.177, 12.756], [2.372, 6.299, 10.12], [1.326, 9.439, 7.199], [6.641, 6.727, 10.312], [9.782, 2.678, 9.524], [7.905, 9.722, 8.406], [1.489, 8.439, 11.633], [9.821, 8.393, 6.389], [7.892, 7.591, 10.909], [0.509, 2.508, 10.553], [4.308, 3.884, 6.319], [3.434, 8.158, 15.918], [6.113, 2.358, 9.35], [9.495, 9.501, 8.736], [7.973, 9.884, 5.195], [5.726, 4.216, 5.596], [7.394, 2.097, 5.463], [3.8, 10.243, 7.424], [9.336, 4.241, 9.426], [7.485, 3.846, 7.512], [7.189, 5.834, 9.109], [7.238, 3.66, 5.9], [0.405, 1.994, 6.679], [9.997, 1.616, 12.922], [6.055, 5.867, 11.562], [1.698, 5.361, 7.666], [4.745, 8.296, 11.535], [2.68, 9.256, 8.047], [4.459, 3.952, 10.53], [2.271, 9.801, 11.116], [0.061, 4.606, 14.366], [7.784, 0.582, 7.525], [1.443, 4.853, 6.135], [3.001, 4.612, 5.625], [1.677, 0.581, 11.902], [8.394, 4.509, 5.121], [8.338, 4.94, 8.37], [3.43, 1.327, 7.32], [1.965, 6.646, 8.605], [0.536, 7.417, 8.662], [7.499, 9.132, 11.36], [4.382, 4.26, 7.923], [8.567, 1.835, 10.177], [0.031, 8.687, 7.792], [7.431, 8.528, 7.368], [2.215, 9.808, 9.517], [3.679, 7.198, 12.21], [6.109, 8.824, 12.267], [0.649, 3.451, 6.042], [0.347, 5.81, 5.332], [7.192, 9.823, 9.872], [4.195, 2.248, 6.232], [9.213, 5.822, 5.647], [9.158, 5.789, 7.274], [0.811, 1.957, 12.038], [9.852, 1.128, 5.799], [1.2, 5.937, 12.392], [1.333, 4.65, 13.398], [8.248, 0.815, 5.972], [3.086, 7.684, 7.986], [8.273, 8.459, 5.952], [10.147, 2.132, 8.075], [2.171, 6.943, 11.582], [4.709, 3.175, 9.124], [3.798, 1.894, 8.792], [7.061, 2.181, 10.636], [3.844, 9.64, 11.461], [5.32, 7.702, 10.1], [9.271, 1.026, 22.613], [5.347, 9.863, 23.314], [6.794, 5.401, 16.729], [4.073, 2.72, 24.512], [5.546, 6.183, 23.002], [9.955, 10.184, 20.575], [8.074, 0.569, 19.009], [3.297, 5.493, 20.558], [1.669, 6.524, 16.398], [8.629, 7.766, 19.483], [7.159, 5.501, 19.216], [2.967, 7.746, 24.258], [4.349, 4.244, 19.334], [1.179, 4.396, 22.819], [5.44, 2.65, 22.971], [7.9, 0.983, 24.15], [0.509, 6.392, 22.801], [0.246, 2.314, 20.942], [9.778, 5.693, 18.142], [9.387, 9.572, 18.661], [2.726, 4.399, 24.121], [3.528, 9.701, 24.707], [8.862, 3.536, 22.332], [9.623, 7.931, 22.192], [0.108, 2.594, 23.078], [0.615, 3.3, 19.187], [6.146, 8.132, 23.803], [6.995, 5.971, 24.499], [3.933, 4.303, 22.476], [6.461, 4.369, 22.594], [8.03, 0.181, 14.804], [8.861, 9.504, 24.112], [1.272, 8.341, 23.349], [0.086, 6.613, 19.782], [9.007, 3.261, 19.427], [8.709, 1.608, 20.633], [7.84, 4.541, 20.811], [8.122, 7.605, 23.673], [1.525, 5.006, 19.421], [9.269, 2.653, 24.631], [3.548, 6.755, 18.828], [1.596, 2.729, 24.684], [1.697, 6.154, 24.562], [1.251, 0.737, 23.143], [7.375, 6.668, 21.927], [6.609, 7.728, 20.319], [0.645, 8.234, 18.568], [1.674, 6.748, 21.104], [10.358, 9.833, 22.55], [4.0, 7.773, 22.6], [2.157, 2.113, 18.679], [5.309, 5.622, 18.212], [6.284, 0.04, 24.889], [8.087, 6.747, 17.562], [6.011, 9.299, 21.205], [5.135, 6.336, 20.813], [6.104, 7.599, 18.276], [2.463, 7.954, 17.744], [0.194, 5.229, 16.324], [9.674, 5.507, 21.079], [8.033, 4.297, 23.997], [2.962, 9.861, 18.004], [6.564, 0.922, 22.585], [9.193, 6.484, 15.781], [5.555, 1.441, 17.005], [6.794, 2.736, 24.48], [9.425, 6.029, 24.009], [3.95, 0.924, 22.636], [4.152, 6.011, 24.52], [1.777, 0.777, 17.26], [2.826, 1.119, 24.282], [6.893, 2.693, 20.677], [4.173, 5.231, 16.525], [10.174, 9.078, 14.801], [8.145, 1.222, 13.291], [5.135, 4.047, 13.178], [2.662, 5.061, 14.233], [4.132, 2.674, 15.106], [7.695, 2.768, 14.168], [2.296, 0.909, 15.455], [7.523, 5.468, 13.956], [3.693, 6.407, 15.192], [8.571, 9.815, 12.318], [5.866, 9.476, 16.13], [7.974, 2.478, 16.937], [8.384, 8.716, 17.044], [5.296, 6.849, 14.52], [7.014, 3.649, 11.334], [0.3, 3.382, 17.128], [4.768, 1.418, 19.486], [10.415, 0.133, 17.25]]}, "structure_after_r2SCAN": {"cell_angstrom": [10.5, 10.5, 30.0], "elements": "O O O Si O O O Si Si Si O O O O Si O O O O O O O O O O Si Si O O O Si Si O Si O O Si O O O Si Si Si O Si O O Si O O O O O O O O Si O Si O O Si Si O Si O Si Si O Si O O O Hf O O Hf O O Hf O O O Hf O O Hf Hf Hf O O Hf Hf O O O Hf Hf O O O O O O O Hf O Hf Hf Hf O O O O O O O Hf O O Hf O O Hf O Hf O O O Hf Hf O Hf O O O O O O O O Hf Hf O O Ra Ta O O Ra O O Ra Ta O Ra Ra O O O O Ra O", "tags": "1001110110101101100000101001101011100010000010100111001000101100001101112212211111121222211122112122221221111212122211112211211111112121122221211111111111111111111", "positions_angstrom": [[6.882, 1.134, 11.937], [8.244, 7.063, 5.111], [1.873, 1.411, 6.93], [5.686, 4.326, 11.717], [1.885, 3.138, 12.659], [2.396, 6.304, 10.116], [1.326, 9.439, 7.199], [6.732, 6.718, 10.324], [9.816, 2.686, 9.533], [7.905, 9.722, 8.406], [1.634, 8.404, 11.683], [9.821, 8.393, 6.389], [8.0, 7.611, 10.808], [0.57, 2.556, 10.529], [4.308, 3.884, 6.319], [3.893, 7.865, 16.033], [6.123, 2.299, 9.396], [9.495, 9.501, 8.736], [7.973, 9.884, 5.195], [5.726, 4.216, 5.596], [7.394, 2.097, 5.463], [3.8, 10.243, 7.424], [9.354, 4.245, 9.411], [7.485, 3.846, 7.512], [7.199, 5.824, 9.089], [7.238, 3.66, 5.9], [0.405, 1.994, 6.679], [10.164, 1.659, 12.899], [6.247, 5.86, 11.6], [1.698, 5.361, 7.666], [4.868, 8.308, 11.502], [2.68, 9.256, 8.047], [4.578, 3.997, 10.536], [2.362, 9.77, 11.112], [0.416, 4.423, 14.433], [7.784, 0.582, 7.525], [1.443, 4.853, 6.135], [3.001, 4.612, 5.625], [1.795, 0.592, 11.815], [8.394, 4.509, 5.121], [8.338, 4.94, 8.37], [3.43, 1.327, 7.32], [1.965, 6.646, 8.605], [0.536, 7.417, 8.662], [7.594, 9.13, 11.302], [4.382, 4.26, 7.923], [8.619, 1.809, 10.152], [0.031, 8.687, 7.792], [7.431, 8.528, 7.368], [2.218, 9.773, 9.516], [3.849, 7.188, 12.186], [6.227, 8.834, 12.223], [0.649, 3.451, 6.042], [0.347, 5.81, 5.332], [7.185, 9.841, 9.848], [4.195, 2.248, 6.232], [9.213, 5.822, 5.647], [9.158, 5.789, 7.274], [0.966, 1.978, 11.989], [9.852, 1.128, 5.799], [1.47, 5.872, 12.491], [1.673, 4.546, 13.452], [8.248, 0.815, 5.972], [3.086, 7.684, 7.986], [8.273, 8.459, 5.952], [10.147, 2.132, 8.075], [2.328, 6.912, 11.614], [4.743, 3.165, 9.149], [3.798, 1.894, 8.792], [7.119, 2.124, 10.666], [3.951, 9.634, 11.385], [5.411, 7.669, 10.082], [9.788, 0.717, 22.736], [5.864, 9.553, 23.437], [7.286, 5.04, 16.886], [4.59, 2.411, 24.635], [6.063, 5.874, 23.124], [10.448, 9.878, 20.704], [8.603, 0.297, 19.112], [3.795, 5.215, 20.665], [2.081, 6.284, 16.522], [9.112, 7.492, 19.603], [7.624, 5.254, 19.376], [3.484, 7.436, 24.381], [4.826, 3.961, 19.453], [1.696, 4.087, 22.942], [5.957, 2.341, 23.094], [8.417, 0.674, 24.273], [1.026, 6.083, 22.924], [0.725, 2.03, 21.047], [10.257, 5.477, 18.246], [9.884, 9.283, 18.782], [3.243, 4.09, 24.244], [4.044, 9.391, 24.83], [9.376, 3.244, 22.462], [10.145, 7.621, 22.304], [0.625, 2.285, 23.201], [1.058, 3.035, 19.272], [6.663, 7.822, 23.926], [7.512, 5.661, 24.622], [4.45, 3.994, 22.599], [6.978, 4.059, 22.718], [8.389, -0.044, 14.767], [9.378, 9.195, 24.235], [1.789, 8.031, 23.472], [0.557, 6.342, 19.917], [9.45, 2.975, 19.557], [9.19, 1.305, 20.76], [8.331, 4.227, 20.918], [8.638, 7.295, 23.796], [1.998, 4.712, 19.54], [9.786, 2.344, 24.754], [4.032, 6.476, 18.961], [2.112, 2.42, 24.807], [2.214, 5.845, 24.686], [1.768, 0.428, 23.266], [7.88, 6.378, 22.05], [7.107, 7.406, 20.433], [1.164, 7.973, 18.745], [2.165, 6.446, 21.232], [10.875, 9.524, 22.673], [4.517, 7.464, 22.723], [2.571, 1.83, 18.784], [5.777, 5.318, 18.309], [6.801, -0.269, 25.012], [8.533, 6.462, 17.678], [6.519, 8.98, 21.326], [5.629, 6.036, 20.953], [6.568, 7.292, 18.384], [2.945, 7.665, 17.87], [0.61, 4.996, 16.413], [10.16, 5.203, 21.188], [8.55, 3.987, 24.12], [3.504, 9.568, 18.074], [7.081, 0.612, 22.708], [9.579, 6.221, 15.886], [5.998, 1.197, 17.137], [7.311, 2.426, 24.603], [9.942, 5.72, 24.132], [4.467, 0.614, 22.759], [4.668, 5.702, 24.644], [2.29, 0.484, 17.368], [3.343, 0.81, 24.405], [7.371, 2.37, 20.861], [4.647, 4.979, 16.594], [10.459, 8.797, 15.057], [8.381, 1.045, 13.284], [5.307, 4.024, 13.192], [3.007, 4.903, 14.283], [4.7, 2.412, 15.139], [7.767, 2.496, 14.24], [2.766, 0.755, 15.574], [7.885, 5.138, 14.02], [4.151, 6.15, 15.264], [8.736, 9.784, 12.183], [6.238, 9.261, 16.307], [8.427, 2.125, 17.023], [8.841, 8.453, 17.177], [5.742, 6.634, 14.584], [7.121, 3.609, 11.319], [0.678, 3.161, 17.233], [5.224, 1.065, 19.627], [10.941, -0.221, 17.335]]}, "run_times": ["melt and quench of 2 cells with the learned potential PET-MAD, 64 runs (163 atoms): 2,093 to 5,482 s each on 4 vCPUs (AMD EPYC, Intel Xeon).", "r²SCAN relaxation, 128 runs (163 atoms): 359 to 2,235 s each on 16 vCPUs (AMD EPYC, Intel Xeon).", "HSE06 single point, 4 runs (163 atoms): 521 to 1,198 s each on 16 vCPUs (AMD EPYC, Intel Xeon)."]}